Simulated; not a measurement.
{"step": "H in the O vacancy → the vacancy + H on a nearby anion, in a cell of charge +1", "site": "a vacancy of O", "place": "0.3 Å into the orthorhombic Hf₀.₅Zr₀.₅O₂ from interface 2, orthorhombic Hf₀.₅Zr₀.₅O₂(100) over amorphous SiO₂", "stack": "orthorhombic Hf₀.₅Zr₀.₅O₂(100) on amorphous SiO₂", "series": ["the reactions of one O vacancy (at O223, a vacancy of O) in a stack of orthorhombic Hf₀.₅Zr₀.₅O₂(100) on amorphous SiO₂, by the reagent", "H in the O vacancy → the vacancy + H on a nearby anion, in a cell of charge +1, at the vacancy that O223 leaves in a stack of orthorhombic HfO₂(100) on amorphous SiO₂, and in stacks of the same bonding, by the share of Zr among Hf and Zr"], "model": "The clean cell has 261 atoms and is 11.3 × 11.3 Å in the plane. It repeats 13 Å of orthorhombic Hf₀.₅Zr₀.₅O₂ and 13 Å of amorphous SiO₂, with no vacuum. The periodic stack has 13 Å of orthorhombic Hf₀.₅Zr₀.₅O₂(100), at its own lattice, and 13 Å of amorphous SiO₂, with two abrupt interfaces and no hydrogen. The crystal's longest axis is normal to the interfaces, so it is polarised along them, and not across them. The glass was melted and quenched between the crystal's faces, with springs to keep the crystal whole, on the learned potential NEP89, and then annealed on the learned potential PET-MAD, while a restraint kept the layers from polarising along the normal. This one was chosen from 8 that r²SCAN relaxed, by their energies, gaps, built-in fields and odd coordinations. It was made with Hf, of which Zr then replaced half, in an ordered pattern. r²SCAN aged it by keeping whichever of 252 local disturbances lowered it, and relaxed its atoms and its period. It is one model of many possible local structures.", "method": "Plane-wave PAW DFT in our DFT code, with waves that fade out about a cutoff of 510 eV and end at 561, the one k-point (¼, ¼, ¼) and 0.01 eV of Gaussian smearing. A model of springs sketched routes for this step, with its possible partners and the sides from which they meet. A learned potential followed those, and proposed 4 routes. The meta-GGA r²SCAN took a single point at each one's top, and relaxed the ends of the lowest 2, with all atoms free in a fixed lattice. It ran a climbing-image nudged elastic band of five inner images on 1 of them. The screened hybrid HSE06 then relaxed that route's ends and band again. The values in the double range-separated hybrid HISS are single points on HSE06's structures. A charge's periodic images are removed by this study's own solution of Komsa and Pasquarello's model for layered dielectrics. A band edge is the bulk's in the same functional, lined up by the potential in its layer. Every functional's start, top and end were solved with a search for lower electronic states. This is one step at one site of one model, and another mechanism can be lower. The energies have no vibrations, tunnelling or temperature.", "known_errors": "Against 10 measured activation energies of H₂'s reaction with dangling bonds and of the H's loss, with zero-point terms, HSE06 was 0.35 eV off on average (16% of their size). That missed our marks, but beat predicting no change between like cases. The others' mean misses were: HISS 0.36 eV (17%), r²SCAN 0.39 eV (18%). At the Si and Ge of a channel, its barriers counted from H₂ in the gas were on average 0.33 eV too low (21%), and its energies to free an H atom 0.48 eV too high (18%). Some of the measured barriers count from H₂ dissolved in the oxide, which could move that first error by 0.1 eV (6%) either way. Those are all in Si, SiGe, SiC or SiO₂, and no other material's, passivant's or step's energy was checked. In 162 cases drawn at random, a wider search from another seed found a top over 0.1 eV lower in r²SCAN for 11, by up to 1.05 eV (65% of its barrier). In 124 cases, VASP's r²SCAN barrier on the same structures differed by 0.01 eV on average (0.9%).", "conventions": "The reaction energy is the end's less the start's. Each is this route's own local minimum, with the reactants or the products side by side, and their lowest form can lie well under it. Atoms keep their numbers in the clean stack, but for added ones and the site's own H, which follow those, and z runs across the layers. Each near atom is given in one periodic image, so a bond may cross the cell's edge. An IAO charge is an atom's charge in our DFT code's intrinsic atomic orbitals. This thin cell's gap is wider than the bulk's, so it can hold a carrier on atoms that it would leave in a thick layer.", "bonds_in_HSE06": {"broken": ["Hf6–H262", "Si174–H262"], "formed": ["Hf6–Si174", "Hf8–O227", "O125–H262"]}, "barrier_eV": {"HSE06": 2.15, "HISS": 2.39, "r²SCAN": 2.21}, "reverse_barrier_eV": {"HSE06": 1.16, "HISS": 1.26, "r²SCAN": 1.12}, "reaction_energy_eV": {"HSE06": 0.99, "HISS": 1.13, "r²SCAN": 1.09}, "agreement_of_the_functionals": {"spread_of_the_barrier": "0.24 eV, or 11% of HSE06's barrier", "all_give_the_reaction_energy_one_sign": true}, "paths": {"HSE06": {"distance_along_it_angstrom": [0.0, 0.62, 1.32, 2.09, 2.85, 3.62, 4.34], "uncorrected_energy_eV": [0.0, 0.04, 0.55, 2.19, 1.67, 1.13, 1.01], "lengths_angstrom": {"Zr1–H262": [3.5, 3.27, 2.81, 2.42, 2.43, 2.51, 2.5], "Hf6–Si174": [3.46, 3.47, 3.39, 3.22, 3.08, 3.0, 2.97], "Hf6–H262": [2.17, 2.14, 2.13, 2.08, 2.33, 2.57, 2.66], "Hf8–O227": [2.92, 2.58, 2.4, 2.36, 2.38, 2.37, 2.36], "O125–H262": [2.93, 2.69, 2.08, 1.16, 0.98, 0.97, 0.97], "Si174–H262": [1.5, 1.49, 1.5, 1.84, 2.46, 3.18, 3.43]}}, "r²SCAN": {"distance_along_it_angstrom": [0.0, 0.8, 1.51, 2.29, 2.96, 3.66, 4.38], "uncorrected_energy_eV": [0.0, 0.05, 0.6, 2.24, 1.83, 1.25, 1.11], "lengths_angstrom": {"Zr1–H262": [3.49, 3.22, 2.76, 2.39, 2.41, 2.5, 2.51], "Hf6–Si174": [3.46, 3.47, 3.36, 3.19, 3.07, 3.0, 2.98], "Hf6–H262": [2.16, 2.12, 2.1, 2.08, 2.3, 2.55, 2.66], "Hf8–O227": [2.96, 2.57, 2.42, 2.38, 2.39, 2.39, 2.36], "O125–H262": [2.92, 2.66, 2.04, 1.14, 0.98, 0.97, 0.97], "Si174–H262": [1.5, 1.49, 1.5, 1.9, 2.45, 3.13, 3.45]}}}, "hydrogen's_vibrations_in_r²SCAN": {"moving_atoms_with_all_others_held": ["H262"], "harmonic_modes_per_cm": {"start": [785, 957, 2188], "top": ["611i", 1085, 1656], "end": [859, 983, 3487]}, "zero_point_energy_to_add_eV": {"barrier": {"H": -0.074, "D": -0.052}, "reverse_barrier": {"H": -0.16, "D": -0.114}, "reaction_energy": {"H": 0.087, "D": 0.061}}}, "rates": {"about": "Estimates as (kT/h) exp(−barrier/kT), with any zero-point term above, and with no entropy or tunnelling. They are for atoms that already lie as at that end, so the supply of a reactant isn't in them. A barrier under 0.15 eV has none, nor has a path with no top between its ends, or an end that is held or that lies over a dip. The isotope ratio is from the harmonic partition functions of the modes above. An error of 0.1 eV is a factor of 18 at 125 °C, and of 6 at 400 °C.", "forward at 125 °C": {"log10_per_second": {"HSE06": -13.4, "HISS": -16.4, "r²SCAN": -14.1}, "spread_in_decades": 3.0, "rate_over_that_with_D_for_every_moving_H": 2.1}, "forward at 400 °C": {"log10_per_second": {"HSE06": -2.4, "HISS": -4.2, "r²SCAN": -2.8}, "spread_in_decades": 1.8, "rate_over_that_with_D_for_every_moving_H": 1.7}, "reverse at 125 °C": {"log10_per_second": {"HSE06": 0.3, "HISS": -1.0, "r²SCAN": 0.8}, "spread_in_decades": 1.8, "rate_over_that_with_D_for_every_moving_H": 4.2}, "reverse at 400 °C": {"log10_per_second": {"HSE06": 5.7, "HISS": 4.9, "r²SCAN": 6.0}, "spread_in_decades": 1.1, "rate_over_that_with_D_for_every_moving_H": 2.5}}, "electrons_in_HSE06": {"gap of orthorhombic Hf₀.₅Zr₀.₅O₂, eV": 5.57, "start": {"iao_charges": {"H262": -0.24, "Si174": 1.61, "Hf6": 1.52, "Zr1": 1.62, "O125": -0.78}, "localised orbitals over the valence edge of orthorhombic Hf₀.₅Zr₀.₅O₂": [{"eV": -0.03, "spin": "both", "filling": 1.0, "largest_shares": {"O125": 0.28, "O96": 0.24, "O203": 0.08, "O150": 0.08}}]}, "top": {"iao_charges": {"H262": 0.18, "Si174": 1.19, "Hf6": 1.46, "Zr1": 1.6, "O125": -0.76}, "localised orbitals over the valence edge of orthorhombic Hf₀.₅Zr₀.₅O₂": [{"eV": 1.35, "spin": "both", "filling": 1.0, "largest_shares": {"Si174": 0.26, "H262": 0.22, "O125": 0.15, "O227": 0.06}}]}, "end": {"iao_charges": {"H262": 0.39, "Si174": 1.03, "Hf6": 1.43, "Zr1": 1.62, "O125": -0.74}, "localised orbitals over the valence edge of orthorhombic Hf₀.₅Zr₀.₅O₂": [{"eV": 1.39, "spin": "both", "filling": 1.0, "largest_shares": {"Si174": 0.46, "Hf6": 0.13, "O227": 0.08, "O261": 0.07}}]}}, "ends_in_HSE06": {"start": [{"atom": "H262", "bonds_angstrom": {"Si174": 1.496, "Hf6": 2.174}, "bond_angles_degrees": [140.1]}, {"atom": "Si174", "bonds_angstrom": {"H262": 1.496, "O258": 1.58, "O227": 1.587, "O261": 1.632}, "bond_angles_degrees": [102.2, 103.1, 108.4, 109.8, 112.6, 120.5]}, {"atom": "Hf6", "bonds_angstrom": {"O113": 2.095, "O96": 2.1, "O124": 2.102, "O125": 2.162, "O104": 2.173, "H262": 2.174, "O200": 2.178, "O249": 2.325}}, {"atom": "Zr1", "bonds_angstrom": {"O227": 1.994, "O125": 1.997, "O150": 2.065, "O251": 2.098, "O108": 2.164, "O111": 2.2}}, {"atom": "O125", "bonds_angstrom": {"Zr1": 1.997, "Hf6": 2.162, "Zr15": 2.198}, "bond_angles_degrees": [91.6, 125.4, 132.1]}], "end": [{"atom": "H262", "bonds_angstrom": {"O125": 0.97}}, {"atom": "Si174", "bonds_angstrom": {"O258": 1.616, "O227": 1.69, "O261": 1.719, "Hf6": 2.975}, "bond_angles_degrees": [89.3, 104.0, 109.1, 109.3, 110.9, 127.4]}, {"atom": "Hf6", "bonds_angstrom": {"O96": 2.098, "O124": 2.106, "O200": 2.188, "O113": 2.198, "O104": 2.22, "O125": 2.263, "O249": 2.3, "Si174": 2.975}}, {"atom": "Zr1", "bonds_angstrom": {"O227": 1.989, "O251": 2.014, "O150": 2.089, "O108": 2.108, "O125": 2.151, "O111": 2.175}}, {"atom": "O125", "bonds_angstrom": {"H262": 0.97, "Zr1": 2.151, "Hf6": 2.263, "Zr15": 2.411}, "bond_angles_degrees": [89.0, 99.5, 103.0, 119.1, 119.3, 127.7]}]}, "near_atoms_in_HSE06_angstrom": {"start": {"H262": [-0.45, -1.18, -0.51], "O125": [0.74, 0.7, 1.4], "Si174": [-1.69, -0.48, -0.95], "Hf6": [0.77, -1.46, 1.27], "O227": [-1.59, 1.07, -0.61], "O200": [2.14, -0.87, -0.31], "Zr1": [-0.59, 2.06, 0.8], "O258": [-1.83, -0.96, -2.45], "O96": [0.05, -0.77, 3.12], "O150": [1.14, 2.83, -0.03], "O261": [-2.93, -0.98, -0.01], "O124": [-0.97, -2.62, 1.55], "O111": [-2.06, 1.19, 2.18], "O113": [2.57, -1.06, 2.25], "O249": [1.46, -3.19, -0.12], "O143": [3.51, 1.57, -0.59], "Zr15": [1.72, 0.65, 3.37], "Hf8": [-3.85, 0.63, 1.18], "Zr4": [3.91, -0.19, 0.69], "O251": [-0.98, 3.82, -0.28], "O109": [3.33, 1.39, 2.15], "Zr2": [-2.91, -2.78, 1.08], "O108": [-0.81, 3.53, 2.37], "Hf10": [3.07, 3.15, 0.76], "Si171": [0.63, 4.34, -0.71], "O85": [0.62, 2.15, 4.16], "O129": [-3.04, 4.15, 1.67]}, "top, those over 0.1 Å from the start": {"H262": [0.0, 0.0, 0.0], "O125": [0.48, 0.58, 0.88], "Si174": [-1.57, -0.51, -0.81], "Hf6": [0.73, -1.54, 1.19], "O227": [-1.98, 1.07, -0.42], "Zr1": [-0.77, 2.17, 0.75], "O258": [-1.7, -0.88, -2.36], "O96": [0.06, -0.61, 3.01], "O150": [1.06, 2.9, 0.07], "O261": [-2.96, -1.09, -0.05], "O249": [1.53, -3.27, -0.09], "Hf8": [-3.76, 0.61, 1.06], "O251": [-1.05, 3.86, -0.37], "O109": [3.21, 1.4, 2.11]}, "end, those over 0.1 Å from the start": {"H262": [1.38, 0.93, 0.4], "O125": [0.8, 0.75, 1.16], "Si174": [-1.5, -0.57, -0.7], "Hf6": [0.64, -1.51, 1.15], "O227": [-1.91, 1.04, -0.38], "Zr1": [-0.75, 2.18, 0.76], "O258": [-1.61, -0.84, -2.29], "O96": [0.0, -0.62, 2.94], "O261": [-3.03, -1.06, -0.09], "O124": [-1.0, -2.75, 1.58], "Hf8": [-3.75, 0.62, 1.05]}}, "other_routes_in_r²SCAN": ["Its start relaxed to quite another structure."], "run_times": ["r²SCAN relaxation in our DFT code (261 atoms): 148 s on 16 vCPUs (AMD EPYC).", "r²SCAN single point with a search for lower states in our DFT code (261 atoms): 239 s on 16 vCPUs (AMD EPYC).", "sketches of the reaction's routes from a model of springs: 4 s on 2 vCPUs (AMD EPYC).", "searches for saddles and their ends with a learned potential, and not DFT (261 atoms): 40 s on one shared H100.", "r²SCAN single point in our DFT code, 4 runs (261 atoms): 65 to 98 s each on 16 vCPUs (AMD EPYC, Intel Xeon).", "r²SCAN relaxation of a reaction's end in our DFT code, 4 runs (261 atoms): 216 to 981 s each on 16 vCPUs (AMD EPYC, Intel Xeon).", "r²SCAN elastic band in our DFT code (261 atoms): 2,335 s on 16 vCPUs (Intel Xeon).", "r²SCAN single point with a search for lower states in our DFT code, 3 runs (261 atoms): 17 to 30 s each on one H100.", "HSE06 relaxation in our DFT code (261 atoms): 552 s on 16 vCPUs (AMD EPYC).", "HSE06 single point with a search for lower states in our DFT code (261 atoms): 51 s on one H200.", "HSE06 relaxation of a reaction's end in our DFT code, 2 runs (261 atoms): 21 to 26 s each on one H100.", "HSE06 elastic band in our DFT code (261 atoms): 120 s on one H100.", "HSE06 single point with a search for lower states in our DFT code, 3 runs (261 atoms): 58 to 66 s each on one H100.", "HISS single point with a search for lower states in our DFT code, 4 runs (261 atoms): 70 to 76 s each on one H100.", "r²SCAN displacements of hydrogen in our DFT code, 3 runs (261 atoms): 202 to 506 s each on 16 vCPUs (AMD EPYC, Intel Xeon)."]}